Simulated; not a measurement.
{"formula": "PdAg8", "space_group": "I4/mmm", "property": "plasma frequency and Fermi velocity", "method": {"name": "r²SCAN", "program": "The DFT code and BoltzTraP2 26.3.1", "known_error": "In our tests on 28 metals, its plasma frequencies missed the measured ones by 13% in the median and were mostly too high, most of all in the magnets Fe and FeSn, at 1.7 and 2.6 times the measured."}, "notes": ["BoltzTraP2 interpolated the bands from 2112 irreducible k-points. The sums over the Fermi surface are at 300 K, without spin–orbit coupling. The plasma frequency is Drude's, unscreened. All electrons are taken to have one mean free path λ, which isn't calculated. Correlations that make electrons heavier are left out."], "structure": {"cell": {"a": 8.666, "c": 4.066}, "sites": [["Pd", "2a", 0, 0, 0], ["Ag", "8h", 0.3349, 0.3349, 0], ["Ag", "8i", 0.3317, 0, 0]], "relaxed_in": "r²SCAN", "starting_structure": "a calculated one from the Alexandria database"}, "values": {"plasma_frequency_eV": 7.05, "rms_fermi_velocity_1e5_m_per_s": 11.5, "resistivity_times_mean_free_path_1e-16_ohm_m2": 12.1, "lowest_plasma_frequency_eV": 6.5, "highest_plasma_frequency_eV": 7.31, "resistivity_times_mean_free_path_along_best_axis_1e-16_ohm_m2": 11.3, "resistivity_times_mean_free_path_along_worst_axis_1e-16_ohm_m2": 14.1}, "ground_state": {"method": "r²SCAN", "program": "dft", "energy_above_hull_meV_per_atom": 2, "magnetic_order": "none"}, "notes_on_the_results": {"notes": ["The plasma frequency is 7.31 eV in the ab plane and 6.50 along c, with a root mean square of 7.05. On their own k-mesh, these sums have 0.24 states per eV and atom at the Fermi level.", "The resistivity times λ is 11.3 × 10⁻¹⁶ Ω m² in the ab plane and 14.1 along c, with a harmonic mean of 12.1."]}, "run_times": {"this_property": ["r²SCAN single point with band energies (9 atoms, 320 k-points, bands at 78 k-points): 19 s on 4 vCPUs (AMD EPYC).", "r²SCAN single point with band energies, 10 runs (9 atoms, 320 k-points): from 9 s (bands at 704 k-points) to 24 s (bands at 828 k-points) on 16 vCPUs, summing to 2.6 min.", "BoltzTraP2, band interpolation and Boltzmann transport, 5 runs (9 atoms, 6 bands): from 11 s (78 irreducible k-points) to 43 s (2,112 irreducible k-points) on 4 vCPUs (Intel Xeon), summing to 94 s.", "Together these used 50 vCPU-minutes."]}}